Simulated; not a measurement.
{"formula": "Sr4MgRh", "space_group": "C2/c", "property": "plasma frequency and Fermi velocity", "method": {"name": "r²SCAN", "program": "The DFT code and BoltzTraP2 26.3.1", "known_error": "In our tests on 28 metals, its plasma frequencies missed the measured ones by 13% in the median and were mostly too high, most of all in the magnets Fe and FeSn, at 1.7 and 2.6 times the measured."}, "notes": ["BoltzTraP2 interpolated the bands from 2952 irreducible k-points. The sums over the Fermi surface are at 300 K, without spin–orbit coupling. The plasma frequency is Drude's, unscreened. All electrons are taken to have one mean free path λ, which isn't calculated. Correlations that make electrons heavier are left out."], "values": {"plasma_frequency_eV": 2.48, "rms_fermi_velocity_1e5_m_per_s": 3.52, "resistivity_times_mean_free_path_1e-16_ohm_m2": 29.8, "lowest_plasma_frequency_eV": 2.23, "highest_plasma_frequency_eV": 2.7, "resistivity_times_mean_free_path_along_best_axis_1e-16_ohm_m2": 25.4, "resistivity_times_mean_free_path_along_worst_axis_1e-16_ohm_m2": 36.9}, "structure": {"cell": {"a": 9.816, "b": 14.405, "c": 6.791, "beta": 108.63}, "sites": [["Sr", "8f", 0.1039, 0.1611, 0.0494], ["Sr", "8f", 0.2219, 0.4213, 0.3754], ["Mg", "4e", 0, 0.6273, 0.25], ["Rh", "4e", 0, 0.0008, 0.25]], "relaxed_in": "r²SCAN", "starting_structure": "a calculated one from the Alexandria database"}, "ground_state": {"method": "r²SCAN", "program": "dft", "energy_above_hull_meV_per_atom": 82, "magnetic_order": "none"}, "notes_on_the_results": {"notes": ["The plasma frequency is 2.70 eV at 18° from c, 2.49 at 18° from the normal to the bc plane and 2.23 along b, with a root mean square of 2.48. On their own k-mesh, these sums have 0.72 states per eV and atom at the Fermi level.", "The resistivity times λ is 25.4 × 10⁻¹⁶ Ω m² at 12° from c, 29.3 at 12° from the normal to the bc plane and 36.9 along b, with a harmonic mean of 29.8."]}, "run_times": {"this_property": ["r²SCAN single point with band energies, 10 runs (12 atoms, 96 k-points): from 15 s (bands at 138 k-points) to 84 s (bands at 1,476 k-points) on 16 vCPUs, summing to 6.7 min.", "BoltzTraP2, band interpolation and Boltzmann transport, 5 runs (12 atoms, 9 bands): from 2 s (63 irreducible k-points) to 40 s (2,952 irreducible k-points) on 4 vCPUs (AMD EPYC), summing to 54 s.", "Together these used 1.8 vCPU-hours."]}}